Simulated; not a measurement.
{"material": "amorphous Ti₀.₈Al₀.₂O₁.₉ on monolayer MoSe₂", "family": "amorphous insulators on monolayer channels", "design": {"channel": "MoSe2", "host": "Ti", "guest": "Al", "share": 0.2, "nitrogen": 0}, "what": "one periodic stack of amorphous Ti₀.₈Al₀.₂O₁.₉ and monolayer MoSe₂, with two interfaces", "formula": "Al8Mo12Ti32H8O80Se24", "method": "A stack is periodic, with one perfect trigonal prismatic sheet of 12 formula units between the two faces of a film of the insulator. The film was melted and quenched alone by the learned potential PET-MAD, with every mass set to 25 u, and four hydrogens on each face, which extra anions balance (two H₂O in an oxide). Restraints kept it within 21 Å, the anions apart, and each hydrogen on an anion near its face. That potential, with D3's dispersion, laid the sheet on the film and set the stack's height. Then r²SCAN+rVV10 relaxed its atoms for up to about eight steps at Γ, and r²SCAN at one other k-point lined up the sheet and the film's middle by the potentials at their atoms. The insulator's edges are medians over 6 cells of the glass alone, which PET-MAD quenched and r²SCAN relaxed. They are from PBE0 with 1/ε∞ of exact exchange, in one snapshot of PET-MAD's zero-point and 300 K vibrations. The sheet is cut from the 2H crystal, as r²SCAN+rVV10 relaxes that. Its edges are the free sheet's in HSE06, each moved as spin–orbit coupling moves r²SCAN's. The code is our DFT code, but for the crystal, the spin–orbit shifts and the glass's ε∞, which are VASP's.", "check_against_measurements": {"summary": "This method failed its check, against 20 barriers for holes by photoemission on MoS₂ and WS₂ of one or more layers. A change of insulator was 1.31 eV off (root mean square), where 0.5 was allowed and predicting no change gives 1.28. The values were 1.0 eV off, and the worst, one each of TiO₂ and ZnO, 2.5 eV. Three changes of channel on silica were 0.95 eV off, against 0.57. Six conduction edges by internal photoemission were from 0.4 eV too low to 1.4 eV too high. These figures are from before hydrogen was tethered to the anions in the melt. The channel's gap, which the barrier for electrons subtracts, is unchecked, as are the density, the permittivity and the bonds.", "properties": {}}, "caveats": ["The barriers rest on the dipoles of the film's faces, which the potential and the assumed amount of hydrogen set, and the standard errors leave that out. The potential feels no long-range field, and nothing keeps a film unpolarised. So a stack's barriers are for the film's middle, between faces whose own can differ by 2 eV. An insulator that is grown on a sheet may meet it quite differently, and its screening of the sheet's gap isn't included.", "A stack has a gap if r²SCAN gives it over 0.3 eV at its one k-point. The others are averaged in, and the mean is unsound if they are the majority.", "By our own rule, a cell is partly crystallised if its cations' strongest Bragg peak is over half a perfect crystal's. Glassy ones have 0.15 to 0.4 of it, and some lie between.", "The hybrid's gaps of these glasses can miss those of real films by about 2 eV either way. Silica's is 9.9 eV against a measured 8.9 (Afanas'ev and Stesmans, 2000).", "The quick quench leaves defects in some films, such as molecules of water, or silicon with under four anions."], "this_stack": {"electron_barrier_ev": -0.123, "hole_barrier_ev": 3.042, "r2scan_gap_at_one_k_point_ev": 0.992}, "mean_of_all_stacks": {"electron_barrier_ev": 0.104, "hole_barrier_ev": 2.815, "percent_with_a_gap": 100.0}, "partly_crystallised": false, "strongest_bragg_peak_of_the_cations": 0.194, "closest_pair_across_without_hydrogen": {"atoms": "Se–O", "angstrom": 2.98}, "hydrogens_on_no_anion": 0, "oxygens_with_two_or_more_hydrogens": 1, "quench_ps": 14.7, "structure_from_learned_potential": {"lattice_angstrom": [[11.46, 0.0, 0.0], [-5.73, 9.924, 0.0], [0.0, 0.0, 24.881]], "sites_fractional": [["Mo", 0.1704, 0.6675, 0.0595], ["Se", 0.8384, 0.3359, 0.992], ["Se", 0.8373, 0.3337, 0.1251], ["Mo", 0.337, 0.0012, 0.0587], ["Se", 0.0036, 0.6699, 0.9942], ["Se", 0.0036, 0.6675, 0.1263], ["Mo", 0.1715, 0.1678, 0.0584], ["Se", 0.8375, 0.8335, 0.9925], ["Se", 0.8363, 0.8351, 0.1256], ["Mo", 0.3381, 0.5006, 0.0597], ["Se", 0.004, 0.1679, 0.9917], ["Se", 0.0039, 0.1672, 0.1238], ["Mo", 0.5044, 0.8348, 0.0586], ["Se", 0.173, 0.5013, 0.9937], ["Se", 0.1696, 0.5002, 0.1258], ["Mo", 0.5038, 0.3346, 0.0588], ["Se", 0.17, 0.0003, 0.9923], ["Se", 0.1719, 0.0025, 0.1256], ["Mo", 0.6707, 0.6679, 0.0591], ["Se", 0.338, 0.3355, 0.9923], ["Se", 0.337, 0.3333, 0.1256], ["Mo", 0.8367, 0.0006, 0.0582], ["Se", 0.504, 0.6674, 0.9926], ["Se", 0.5043, 0.6689, 0.1256], ["Mo", 0.6713, 0.1679, 0.0582], ["Se", 0.3364, 0.8334, 0.9923], ["Se", 0.3376, 0.8349, 0.1254], ["Mo", 0.8374, 0.5012, 0.0593], ["Se", 0.5039, 0.1681, 0.9922], ["Se", 0.5048, 0.1679, 0.1247], ["Mo", 0.004, 0.8357, 0.0599], ["Se", 0.6712, 0.5015, 0.9926], ["Se", 0.6703, 0.5008, 0.1255], ["Mo", 0.0042, 0.3346, 0.0586], ["Se", 0.6704, 0.0008, 0.9915], ["Se", 0.6713, 0.002, 0.1248], ["O", 0.2395, 0.9481, 0.4247], ["Ti", 0.2736, 0.8619, 0.4811], ["Ti", 0.5644, 0.4584, 0.7378], ["O", 0.5805, 0.7566, 0.3393], ["O", 0.6511, 0.9449, 0.4978], ["Al", 0.2549, 0.0118, 0.5868], ["Al", 0.7648, 0.2939, 0.5538], ["Ti", 0.993, 0.1032, 0.7066], ["O", 0.3579, 0.7876, 0.5369], ["Ti", 0.8744, 0.4935, 0.6718], ["O", 0.8, 0.4674, 0.8378], ["O", 0.0334, 0.3162, 0.6459], ["Ti", 0.697, 0.979, 0.6057], ["O", 0.6537, 0.1178, 0.7854], ["O", 0.8572, 0.982, 0.5636], ["O", 0.1374, 0.5192, 0.5741], ["Ti", 0.5455, 0.3391, 0.4098], ["O", 0.8956, 0.6508, 0.4473], ["O", 0.8066, 0.7907, 0.6506], ["O", 0.8936, 0.3202, 0.833], ["O", 0.3474, 0.0344, 0.5249], ["O", 0.6383, 0.838, 0.7533], ["Ti", 0.4071, 0.6693, 0.3636], ["O", 0.8204, 0.0458, 0.8395], ["O", 0.8662, 0.4037, 0.6133], ["Ti", 0.4822, 0.4889, 0.4918], ["O", 0.0491, 0.5496, 0.9044], ["O", 0.3323, 0.1844, 0.6017], ["Ti", 0.1711, 0.488, 0.6488], ["O", 0.0705, 0.2517, 0.5364], ["O", 0.9942, 0.2199, 0.7549], ["Ti", 0.2811, 0.3401, 0.3894], ["O", 0.5437, 0.4981, 0.5765], ["Ti", 0.2751, 0.2656, 0.6494], ["O", 0.459, 0.3563, 0.6755], ["Ti", 0.974, 0.1765, 0.5993], ["O", 0.8318, 0.3748, 0.7289], ["O", 0.8916, 0.4568, 0.5183], ["O", 0.8414, 0.9131, 0.4505], ["O", 0.9791, 0.4573, 0.238], ["O", 0.3494, 0.743, 0.7535], ["Ti", 0.8486, 0.6122, 0.3761], ["O", 0.084, 0.9288, 0.5781], ["O", 0.5447, 0.6387, 0.6793], ["O", 0.2984, 0.7284, 0.3375], ["Ti", 0.2325, 0.3649, 0.7723], ["O", 0.3877, 0.5713, 0.5313], ["O", 0.1765, 0.7119, 0.4297], ["Ti", 0.9191, 0.7987, 0.594], ["O", 0.1201, 0.239, 0.8407], ["O", 0.7146, 0.6292, 0.7553], ["O", 0.0599, 0.6179, 0.7939], ["O", 0.8802, 0.9888, 0.3318], ["O", 0.8358, 0.062, 0.6589], ["Al", 0.9533, 0.2072, 0.8231], ["O", 0.299, 0.9108, 0.6258], ["O", 0.811, 0.1662, 0.5675], ["O", 0.6168, 0.6595, 0.4807], ["O", 0.2003, 0.2203, 0.7206], ["O", 0.5538, 0.8988, 0.6669], ["O", 0.9886, 0.2009, 0.2515], ["O", 0.369, 0.2318, 0.3786], ["O", 0.3145, 0.4849, 0.3517], ["Ti", 0.7393, 0.8748, 0.3729], ["Ti", 0.6619, 0.9706, 0.8073], ["Ti", 0.0138, 0.5757, 0.4583], ["O", 0.2883, 0.3761, 0.4695], ["O", 0.573, 0.7809, 0.5787], ["O", 0.709, 0.4833, 0.6691], ["O", 0.531, 0.8774, 0.8567], ["Ti", 0.1786, 0.5932, 0.7572], ["Ti", 0.8324, 0.0339, 0.4964], ["O", 0.2452, 0.4803, 0.715], ["Ti", 0.0098, 0.5754, 0.5702], ["O", 0.2867, 0.9606, 0.3258], ["O", 0.1839, 0.2186, 0.3216], ["O", 0.1837, 0.4787, 0.8084], ["Ti", 0.19, 0.4251, 0.5171], ["O", 0.1008, 0.711, 0.5219], ["O", 0.0119, 0.7036, 0.34], ["Ti", 0.4756, 0.7488, 0.7072], ["O", 0.9313, 0.4671, 0.4017], ["Al", 0.9701, 0.4971, 0.8434], ["O", 0.5159, 0.3334, 0.4869], ["Al", 0.7968, 0.7377, 0.4658], ["Al", 0.355, 0.0713, 0.3792], ["Al", 0.5783, 0.3963, 0.6215], ["O", 0.6722, 0.9856, 0.3927], ["Ti", 0.7597, 0.7842, 0.7195], ["Ti", 0.4131, 0.8577, 0.6089], ["Ti", 0.193, 0.7991, 0.3589], ["O", 0.611, 0.289, 0.5817], ["O", 0.0844, 0.1231, 0.6366], ["O", 0.4222, 0.6863, 0.4361], ["Ti", 0.4882, 0.7661, 0.5009], ["O", 0.5269, 0.1494, 0.4021], ["O", 0.354, 0.6738, 0.6409], ["O", 0.7759, 0.7219, 0.3871], ["O", 0.9184, 0.9403, 0.7389], ["O", 0.5641, 0.0149, 0.587], ["O", 0.6951, 0.4426, 0.3711], ["O", 0.0966, 0.4555, 0.4659], ["O", 0.0893, 0.2586, 0.3988], ["O", 0.6437, 0.1917, 0.4981], ["O", 0.8371, 0.7319, 0.5338], ["O", 0.4129, 0.4338, 0.7771], ["O", 0.0815, 0.5631, 0.6863], ["O", 0.8422, 0.1807, 0.4544], ["Al", 0.5021, 0.1948, 0.5271], ["Ti", 0.4766, 0.6034, 0.6076], ["Ti", 0.9939, 0.1688, 0.3231], ["O", 0.9571, 0.6598, 0.6217], ["O", 0.598, 0.3419, 0.771], ["Ti", 0.612, 0.0641, 0.4409], ["O", 0.9058, 0.2563, 0.344], ["O", 0.4441, 0.9157, 0.4537], ["O", 0.2946, 0.4213, 0.6167], ["O", 0.4869, 0.4617, 0.4138], ["Ti", 0.7345, 0.3031, 0.7869], ["Ti", 0.9631, 0.3162, 0.4118], ["H", 0.9831, 0.4906, 0.2738], ["H", 0.2338, 0.2233, 0.2899], ["H", 0.9735, 0.3709, 0.2431], ["H", 0.9981, 0.1539, 0.2213], ["H", 0.7801, 0.5347, 0.8245], ["H", 0.1378, 0.6261, 0.9015], ["H", 0.4412, 0.8228, 0.8424], ["H", 0.1611, 0.2762, 0.8749]]}, "structure_after_r2scan": {"lattice_angstrom": [[11.46, 0.0, 0.0], [-5.73, 9.924, 0.0], [0.0, 0.0, 24.881]], "sites_fractional": [["Mo", 0.2344, 0.6894, 0.0694], ["Se", 0.8996, 0.3547, 0.0023], ["Se", 0.9013, 0.3554, 0.1358], ["Mo", 0.4012, 0.022, 0.0691], ["Se", 0.0678, 0.6909, 0.0032], ["Se", 0.0677, 0.6894, 0.1364], ["Mo", 0.2366, 0.1891, 0.0682], ["Se", 0.9011, 0.8549, 0.0021], ["Se", 0.9003, 0.8557, 0.136], ["Mo", 0.401, 0.5221, 0.0688], ["Se", 0.068, 0.189, 0.0018], ["Se", 0.0693, 0.1888, 0.1335], ["Mo", 0.5679, 0.8556, 0.0689], ["Se", 0.2347, 0.5233, 0.0022], ["Se", 0.2341, 0.5219, 0.1358], ["Mo", 0.5686, 0.3559, 0.0688], ["Se", 0.2348, 0.0214, 0.002], ["Se", 0.2356, 0.0232, 0.136], ["Mo", 0.7345, 0.6886, 0.069], ["Se", 0.4025, 0.3563, 0.0017], ["Se", 0.4018, 0.3557, 0.1355], ["Mo", 0.8998, 0.021, 0.0685], ["Se", 0.568, 0.689, 0.0021], ["Se", 0.5674, 0.6884, 0.1357], ["Mo", 0.7347, 0.1882, 0.0692], ["Se", 0.4008, 0.8553, 0.0023], ["Se", 0.4015, 0.8557, 0.136], ["Mo", 0.9016, 0.5223, 0.0692], ["Se", 0.5682, 0.1886, 0.0023], ["Se", 0.5682, 0.1891, 0.1358], ["Mo", 0.068, 0.8567, 0.0696], ["Se", 0.7355, 0.5225, 0.0021], ["Se", 0.7348, 0.5221, 0.1359], ["Mo", 0.0676, 0.3566, 0.0684], ["Se", 0.7338, 0.0219, 0.0017], ["Se", 0.7345, 0.0215, 0.1359], ["O", 0.2216, 0.9392, 0.4195], ["Ti", 0.2538, 0.8521, 0.4769], ["Ti", 0.5518, 0.4565, 0.7334], ["O", 0.5631, 0.7533, 0.334], ["O", 0.6302, 0.9364, 0.4947], ["Al", 0.2338, 0.0026, 0.5824], ["Al", 0.7445, 0.2876, 0.5509], ["Ti", 0.9764, 0.1013, 0.7031], ["O", 0.3383, 0.779, 0.5319], ["Ti", 0.8557, 0.4878, 0.6691], ["O", 0.7856, 0.4584, 0.8397], ["O", 0.0127, 0.3089, 0.6433], ["Ti", 0.676, 0.9723, 0.6022], ["O", 0.6385, 0.1166, 0.7812], ["O", 0.8366, 0.9761, 0.56], ["O", 0.1163, 0.5124, 0.571], ["Ti", 0.5259, 0.3312, 0.4064], ["O", 0.8723, 0.6422, 0.4439], ["O", 0.7866, 0.7862, 0.6468], ["O", 0.879, 0.3144, 0.829], ["O", 0.3269, 0.0265, 0.5207], ["O", 0.6187, 0.8331, 0.7484], ["Ti", 0.3905, 0.6644, 0.3584], ["O", 0.802, 0.0371, 0.8338], ["O", 0.8454, 0.3972, 0.6104], ["Ti", 0.4597, 0.48, 0.4874], ["O", 0.04, 0.5295, 0.9054], ["O", 0.3113, 0.1745, 0.5983], ["Ti", 0.1508, 0.481, 0.6464], ["O", 0.0499, 0.2458, 0.533], ["O", 0.9725, 0.2171, 0.7499], ["Ti", 0.2622, 0.3348, 0.3843], ["O", 0.5213, 0.4889, 0.5726], ["Ti", 0.2565, 0.2585, 0.646], ["O", 0.4398, 0.3489, 0.672], ["Ti", 0.9529, 0.1701, 0.5959], ["O", 0.8163, 0.3721, 0.726], ["O", 0.87, 0.4498, 0.5147], ["O", 0.8213, 0.905, 0.4468], ["O", 0.0286, 0.4918, 0.2612], ["O", 0.3288, 0.7373, 0.7483], ["Ti", 0.8273, 0.6062, 0.3723], ["O", 0.0628, 0.9208, 0.5742], ["O", 0.5211, 0.6277, 0.6751], ["O", 0.2845, 0.7291, 0.3351], ["Ti", 0.2201, 0.3623, 0.7697], ["O", 0.3664, 0.5633, 0.5272], ["O", 0.1558, 0.7047, 0.4261], ["Ti", 0.8983, 0.7909, 0.5906], ["O", 0.1021, 0.2308, 0.8342], ["O", 0.6995, 0.629, 0.7504], ["O", 0.0415, 0.6071, 0.7938], ["O", 0.8624, 0.9833, 0.3284], ["O", 0.815, 0.0537, 0.6554], ["Al", 0.9347, 0.1987, 0.8186], ["O", 0.2762, 0.9001, 0.6212], ["O", 0.7894, 0.1595, 0.5652], ["O", 0.5947, 0.6537, 0.4777], ["O", 0.1807, 0.216, 0.7167], ["O", 0.5326, 0.8893, 0.662], ["O", 0.9683, 0.2051, 0.2502], ["O", 0.3494, 0.2249, 0.3755], ["O", 0.2996, 0.4801, 0.3466], ["Ti", 0.7212, 0.869, 0.3689], ["Ti", 0.6432, 0.9671, 0.803], ["Ti", 0.9935, 0.5695, 0.4547], ["O", 0.2676, 0.3695, 0.4648], ["O", 0.5526, 0.7731, 0.5748], ["O", 0.689, 0.477, 0.666], ["O", 0.5157, 0.8783, 0.8535], ["Ti", 0.159, 0.5864, 0.7551], ["Ti", 0.8118, 0.0255, 0.4926], ["O", 0.2268, 0.475, 0.7117], ["Ti", 0.9892, 0.5681, 0.5667], ["O", 0.2643, 0.9558, 0.3212], ["O", 0.1622, 0.2097, 0.3192], ["O", 0.1757, 0.4774, 0.8057], ["Ti", 0.1694, 0.4185, 0.5137], ["O", 0.0815, 0.7042, 0.5183], ["O", 0.9907, 0.6982, 0.3375], ["Ti", 0.4553, 0.74, 0.7035], ["O", 0.9124, 0.4615, 0.3977], ["Al", 0.9561, 0.4893, 0.8454], ["O", 0.4932, 0.3243, 0.4832], ["Al", 0.7747, 0.7295, 0.4622], ["Al", 0.3362, 0.0649, 0.3749], ["Al", 0.5588, 0.39, 0.6181], ["O", 0.6548, 0.9788, 0.3907], ["Ti", 0.7456, 0.7856, 0.7166], ["Ti", 0.3912, 0.8479, 0.6043], ["Ti", 0.1736, 0.7944, 0.3545], ["O", 0.591, 0.283, 0.5781], ["O", 0.0637, 0.117, 0.6326], ["O", 0.4035, 0.6787, 0.4309], ["Ti", 0.4699, 0.7574, 0.4961], ["O", 0.5073, 0.142, 0.3981], ["O", 0.333, 0.6646, 0.6364], ["O", 0.753, 0.7141, 0.3837], ["O", 0.9045, 0.9384, 0.7358], ["O", 0.5411, 0.0061, 0.5827], ["O", 0.6758, 0.4349, 0.368], ["O", 0.0767, 0.4508, 0.4633], ["O", 0.0698, 0.2611, 0.3934], ["O", 0.6232, 0.1845, 0.4949], ["O", 0.816, 0.7244, 0.5303], ["O", 0.3989, 0.4312, 0.7727], ["O", 0.062, 0.5575, 0.6832], ["O", 0.8235, 0.175, 0.453], ["Al", 0.4812, 0.1871, 0.5239], ["Ti", 0.455, 0.5956, 0.6036], ["Ti", 0.9721, 0.1649, 0.3198], ["O", 0.9377, 0.654, 0.6182], ["O", 0.5877, 0.345, 0.7688], ["Ti", 0.5924, 0.0573, 0.4377], ["O", 0.8714, 0.2385, 0.3434], ["O", 0.425, 0.908, 0.4494], ["O", 0.2738, 0.4136, 0.6133], ["O", 0.4689, 0.4558, 0.4101], ["Ti", 0.7219, 0.3012, 0.7853], ["Ti", 0.9395, 0.309, 0.4082], ["H", 0.9781, 0.4911, 0.2923], ["H", 0.2079, 0.1885, 0.2918], ["H", 0.9959, 0.3975, 0.2536], ["H", 0.0175, 0.1992, 0.2193], ["H", 0.7615, 0.5254, 0.8308], ["H", 0.1365, 0.5741, 0.904], ["H", 0.4215, 0.8399, 0.8447], ["H", 0.1389, 0.2476, 0.87]]}, "definitions": "The barrier for holes is the channel's valence edge less the insulator's, and that for electrons is the insulator's conduction edge less the channel's. By our own rule, the glass's valence edge passes over one filled level for every 20 anions, which in oxides usually puts it 0.2 to 0.7 eV under the highest, and with nitrogen can put it further. Its conduction edge passes over up to as many empty levels that are spread over fewer than ten atoms.", "run_times": ["r²SCAN and HSE06 on the channel in our DFT code, 2 runs (3 to 12 atoms): 10 to 58 s each on 16 vCPUs (AMD EPYC).", "melt, quench and vibrations of the glass with PET-MAD, 6 runs (116 atoms): 2,775 to 2,867 s each on 4 vCPUs (AMD EPYC).", "r²SCAN relaxation of the glass in our DFT code, 6 runs (116 atoms): 217 to 786 s each on 16 vCPUs (AMD EPYC, Intel Xeon).", "levels of the glass in our DFT code, once with HSE06 and twice with dielectric-dependent PBE0, 6 runs (116 atoms): 371 to 501 s each on 16 vCPUs (AMD EPYC, Intel Xeon).", "melt and quench of the film with PET-MAD, 16 runs (128 atoms): 1,087 to 7,118 s each on 4 vCPUs (AMD EPYC, Intel Xeon).", "relaxation of the sheet on the film with PET-MAD and D3, 16 runs (164 atoms): 238 to 1,160 s each on 4 vCPUs (AMD EPYC, Intel Xeon).", "r²SCAN+rVV10 relaxation of the stack in our DFT code, 16 runs (164 atoms): 81 to 197 s each on 16 vCPUs (AMD EPYC, Intel Xeon)."]}